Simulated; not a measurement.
{"formula": "TbSF", "space_group": "P4/nmm", "property": "electronic permittivity and Born charges", "method": {"name": "HSE06 perturbation theory, with the ions held, on the structure from r²SCAN", "program": "our DFT code", "known_error": "In our tests of HSE06 on 19 crystals without moments, the electronic permittivity was typically 2% from the measured one, and at worst 35% too low, but no tested crystal had 4f in the core."}, "notes": ["The indices and the reflectance, at normal incidence, hold well below the gap and above the vibrations, and the polarisability is by Clausius and Mossotti's relation. A single permittivity is a mean over directions, and the single index and the reflectance follow from the mean electronic permittivity. The principal indices are listed lowest first, and the birefringence is their spread.", "Tensors have x along a and y in the plane of a and b, and a Born tensor is that of the atom at its site's listed position, with a row for each direction of the field.", "The structure's stability wasn't tested in HSE06.", "The remaining notes are on the crystal's structure and ground state.", "Tb is calculated as trivalent, with its 4f electrons held in the core, so their moment and levels are left out. Its PAW file is pslibrary's, regenerated with an added f projector that was set by agreement with VASP.", "Tb's filled 4f level can really lie above the anions' bands, and narrow the gap greatly.", "The gap in r²SCAN is typically 20 to 30% too narrow, by our tests."], "values": {"electronic_permittivity": 5.15, "refractive_index": 2.27, "principal_refractive_indices": [2.08, 2.358, 2.358], "birefringence": 0.278, "reflectance_below_the_gap": 0.151, "electronic_polarisability_Å3_per_formula_unit": 6.78, "electronic_permittivity_tensor": [[5.56, 0, 0], [0, 5.56, 0], [0, 0, 4.33]], "born_charges_e": [{"site": "Tb", "mean": 3.92, "tensor": [[4.0, 0, 0], [0, 4.0, 0], [0, 0, 3.76]]}, {"site": "S", "mean": -2.24, "tensor": [[-2.64, 0, 0], [0, -2.64, 0], [0, 0, -1.44]]}, {"site": "F", "mean": -1.68, "tensor": [[-1.36, 0, 0], [0, -1.36, 0], [0, 0, -2.32]]}]}, "structure": {"origin_choice": 2, "cell": {"a": 3.791, "c": 6.813}, "sites": [["Tb", "2c", 0.25, 0.25, 0.2265], ["S", "2c", 0.25, 0.25, 0.6459], ["F", "2a", 0.75, 0.25, 0]], "relaxed_in": "r²SCAN", "starting_structure": "a measured one from the Crystallography Open Database"}, "ground_state": {"method": "r²SCAN", "program": "our DFT code", "energy_above_hull_meV_per_atom": 0, "magnetic_order_without_4f_moments": "none"}, "run_times": {"this_property": ["Our DFT code, HSE06 single point (6 atoms, 75 k-points): 10 s on 16 vCPUs (AMD EPYC).", "Our DFT code, HSE06 DFPT permittivity and Born charges with their ground state (6 atoms, 75 k-points, 144-point k-mesh for the field's response in a reduced basis, 600-point k-mesh for the sum of the electric susceptibility, 32-point k-mesh for the exact exchange in that response): 5.4 min on 16 vCPUs (AMD EPYC).", "Together these used 89 vCPU-minutes."]}}